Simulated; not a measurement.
{"formula": "SrMgNiH4", "space_group": "P2_13", "property": "relaxed structure and formation energy", "method": {"name": "r²SCAN", "program": "dft", "known_error": "On compounds other than oxides and halides in our tests, it missed measured formation enthalpies by 0.06 eV per atom and volumes by 1.6% on average. Its competing phases and elements may have used any of our builds. Put on one zero, their energies agreed within 0.13 meV per atom in nine of ten, but about one magnetic run in fifty ended in another state."}, "notes": ["A learned potential took the relaxation's first steps, and DFT finished it. No distortion of lower symmetry was looked for, except any that an order of spins or orbitals brings, so the crystal may be unstable against one.", "The hull is built from a list of measured and predicted phases of these elements, in the same method. Most of those were relaxed by a learned potential and then loosely by DFT, which in a few left the potential's cell as it was.", "In our tests the cohesive energies of 22 transition metals missed by 0.4 eV per atom on average, and a compound carries its elements' errors in proportion.", "The formation energy leaves out zero-point energy, which matters with so much hydrogen.", "A label such as H1 counts that element's sites, in the structure's order.", "Our list of phases has no other structure of this formula, so none was compared.", "The gap in r²SCAN is typically 20 to 30% too narrow, by our tests."], "structure": {"cell": {"a": 6.873}, "sites": [["Sr", "4a", 0.337, 0.337, 0.337], ["Mg", "4a", 0.652, 0.652, 0.652], ["Ni", "4a", 0.0612, 0.0612, 0.0612], ["H", "4a", 0.9279, 0.9279, 0.9279], ["H", "12b", 0.0398, 0.5816, 0.2337]], "relaxed_in": "r²SCAN", "before_relaxation": {"source": "a measured one, of the deuterated compound, from the Crystallography Open Database", "space_group": "P2_13", "cell": {"a": 6.895}, "sites": [["Sr", "4a", 0.332, 0.332, 0.332], ["Mg", "4a", 0.645, 0.645, 0.645], ["Ni", "4a", 0.06, 0.06, 0.06], ["H", "4a", 0.931, 0.931, 0.931], ["H", "12b", 0.053, 0.579, 0.232]]}}, "values": {"formation_energy_eV_per_atom": -0.495, "energy_above_hull_meV_per_atom": 0, "cohesive_energy_eV_per_atom": 3.0, "band_gap_eV": 2.11, "gap_is_direct": false, "least_direct_gap_eV": 2.2, "density_g_per_cm3": 3.57, "volume_Å3_per_atom": 11.6, "magnetic_order": "none", "dimensions_of_bonding": 3, "is_polar": false, "nearest_neighbours_Å": {"Ni–H": 1.58, "Mg–H": 2.14, "Sr–H": 2.51}, "neighbours": {"Sr": "9 H (3 at 2.51, 3 at 2.74 and 3 at 2.91 Å)", "Mg": "6 H (3 at 2.14 and 3 at 2.15 Å)", "Ni": "4 H (3 at 1.58 and 1 at 1.59 Å) [NiH₄ tetrahedron]", "H1": "1 Ni at 1.59 Å and 3 Sr at 2.51 Å", "H2": "1 Ni at 1.58 Å, 2 Mg at 2.14 and 2.15 Å and 2 Sr at 2.74 and 2.91 Å"}, "shortest_distances_of_other_pairs_Å": {"Mg–Ni": 2.53, "Sr–Ni": 3.22, "Sr–Mg": 3.59}, "lowest_mixture_of_other_formulas": [{"formula": "Mg2NiH4", "space_group": "C2/c", "share_of_atoms": 0.4, "formation_energy_eV_per_atom": -0.297, "structure_is_from": "the Materials Project"}, {"formula": "SrH2", "space_group": "Pnma", "share_of_atoms": 0.257, "formation_energy_eV_per_atom": -0.661, "structure_is_from": "the Materials Project"}, {"formula": "Sr2NiH6", "space_group": "Cmce", "share_of_atoms": 0.257, "formation_energy_eV_per_atom": -0.534, "structure_is_by_analogy": true}, {"formula": "MgNi2", "space_group": "P6_3/mmc", "share_of_atoms": 0.086, "formation_energy_eV_per_atom": -0.167, "structure_is_from": "the Materials Project"}], "energy_above_that_mixture_meV_per_atom": -55}, "measured": ["Measured at an unlisted temperature: a = 6.895 Å (Huang et al., Journal of Alloys and Compounds 204, L5, 1994; COD 1540122). That crystal had deuterium in place of hydrogen. The relaxed volume is 0.9% smaller. In the measured cell, the relaxed fractional coordinates put every atom within 0.10 Å of its measured place.", "Measured: volume 11.71 Å³/atom (diffraction)."], "notes_on_the_results": {"notes": ["Through its 9 H, Sr shares a face with 1 Mg, edges with 6 Sr, 3 Mg and 3 Ni, and corners with 3 Mg and 3 Ni. Through its 6 H, Mg shares a face with 1 Sr, edges with 3 Sr and 3 Ni, and corners with 3 Sr and 6 Mg (Mg–H–Mg 163°). Through its 4 H, Ni shares edges with 3 Sr and 3 Mg, and corners with 3 Sr.", "The formation energy is relative to fcc Sr (ferromagnetic in r²SCAN, unlike the real metal; the moments lower that metal by about 8 meV per Sr atom), hcp Mg, ferromagnetic fcc Ni and H₂ molecules.", "The relaxed crystal is itself among the listed phases, one from the Materials Project, and the Materials Project or the COD lists a sample in its space group.", "No moments survive from a start with parallel spins.", "The band gap is indirect, from M to X. The least direct gap lies at a point near k = (0.35, 0.25, 0). Here k is in the reciprocal axes of the conventional cell."]}, "run_times": {"relaxation_and_ground_state": ["r²SCAN single point, 2 runs (28 atoms): 14 s (32 k-points, spin-polarised) and 23 s (128 k-points) on 4 vCPUs (AMD EPYC).", "r²SCAN relaxation (28 atoms, 32 k-points, 5 steps): 19 s on 4 vCPUs (AMD EPYC).", "r²SCAN single point with band energies, 2 runs (28 atoms, 32 k-points): 12 s (bands at 32 k-points) and 12 s (bands at 35 k-points) on 16 vCPUs (AMD EPYC).", "r²SCAN single point with band energies (28 atoms, 32 k-points, bands at 10 k-points): 17 s on 4 vCPUs (AMD EPYC).", "Together these used 11 vCPU-minutes."]}}